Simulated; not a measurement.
{"formula": "MgNbRu2", "space_group": "P4/mmm", "property": "surface energy and work function", "of": {"face": "(1 0 1)", "termination": "half a plane of Mg, with Ru at 0.67 Å beneath it as cut"}, "method": {"name": "r²SCAN on a slab", "program": "dft", "known_error": "In our r²SCAN tests, work functions were 0.2 eV too low on average and up to 0.7 (37 faces of 16 crystals), and five elements' mean surface energies within 21% of measurement; compounds' are untested."}, "notes": ["The surface stress is rough: in our test on one face of a metal, it went from 0.8 to 1.9 N/m with the mesh and the thickness.", "The cut leaves half of one plane on each side, and a face that ends in a whole plane can have very different values.", "The cut breaks 18.2 Mg–Ru (2.75 Å), 18.2 Nb–Ru (2.67 Å), 13.7 Ru–Ru (2.99 to 3.14 Å), 4.6 Mg–Mg (3.14 Å), 4.6 Mg–Nb (3.12 Å) and 4.6 Nb–Nb (3.14 Å) bonds per nm², for the two new faces together.", "The slab is bare and stoichiometric. A learned potential (PET-OMat) chose its cut and starting positions, from which r²SCAN relaxed it. A reconstruction may have been missed, and no other thickness was tried."], "values": {"surface_energy_J_per_m2": 2.43, "work_function_eV": 3.99, "tensile_surface_stress_averaged_over_directions_N_per_m": 1.9, "outer_atoms_move_out_from_slab_middle_A": {"Mg": -0.07}}, "structure": {"cell": {"a": 3.136, "c": 6.247}, "sites": [["Mg", "1a", 0, 0, 0], ["Nb", "1b", 0, 0, 0.5], ["Ru", "2h", 0.5, 0.5, 0.2606]], "relaxed_in": "r²SCAN", "starting_structure": "a calculated one from the Open Quantum Materials Database", "slab": {"atoms": 48, "thickness_A": 16.8, "surface_cell": {"a": 3.14, "b": 13.98, "gamma": 90.0}}}, "ground_state": {"method": "r²SCAN", "program": "dft", "energy_above_hull_meV_per_atom": 0, "magnetic_order": "none"}, "notes_on_the_results": {"notes": ["Another cut of this face gives 2.45 J/m², as the mean of its two sides."]}, "run_times": {"this_property": ["The learned potential PET-OMat, first guess at the structure, which DFT may not use (4 atoms): 10 s on 4 vCPUs (AMD EPYC).", "The learned potential PET-OMat, screening and relaxations of candidate slabs, 3 runs (at most 112 atoms): from 34 s (1 face) to 61 s (14 faces) on 16 vCPUs, summing to 2.1 min.", "r²SCAN relaxation in a fixed cell, 5 runs (cell with vacuum): from 14 s (12 atoms, 144 k-points, 4 steps) to 1.8 min (20 atoms, 72 k-points, 6 steps) on 16 vCPUs, summing to 3.9 min.", "r²SCAN single point, 6 runs: from 10 s (4 atoms, 3,564 k-points) to 88 s (8 atoms, 1,728 k-points) on 4 vCPUs, summing to 3.9 min.", "r²SCAN single point, 4 runs (cell with vacuum): from 37 s (40 atoms, 90 k-points) to 76 s (48 atoms, 72 k-points) on 16 vCPUs, summing to 3.8 min.", "Together these used 2.9 vCPU-hours.", "These runs were for 5 cuts of its faces together."]}}